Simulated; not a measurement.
{"formula": "MoNi8Ir2", "space_group": "P-1", "property": "Bader charges", "method": {"name": "r²SCAN, with Bader's analysis of the density", "program": "our DFT code", "known_error": "In our tests on over 100 crystals, our DFT code's and VASP's mean charges of an element differed by 0.01 e in the median, and by about 0.3 e at most, in perchlorates, where our DFT code's match a calculation with all the electrons."}, "notes": ["Sites are numbered by element in the order of the structure's list, and are given only where an element's atoms differ by 0.05 e or more.", "A Bader charge is not an oxidation state: in a salt it's usually smaller, and in an alloy it also counts how the atoms share the space.", "Our own script averages the atoms' charges, and gives any maximum of the density on a bond between two like atoms of a non-metal or metalloid to those atoms.", "Electrons between the atoms, as in an electride, count as an atom's unless the density has a maximum there.", "The values leave out spin–orbit coupling.", "The remaining notes are on the crystal's structure and ground state.", "r²SCAN can give a metal moments that are too large, or that the real one lacks, and can choose the wrong order."], "values": {"mean_charges_e": {"Mo": 0.88, "Ni": 0.03, "Ir": -0.55}, "charges_of_unlike_sites_e": {"Ni1": 0.01, "Ni2": 0.08, "Ni3": 0.05, "Ni4": -0.03}, "mean_basin_volumes_Å3": {"Mo": 12.4, "Ni": 10.6, "Ir": 15.9}}, "structure": {"cell": {"a": 4.415, "b": 5.677, "c": 5.694, "alpha": 106.8, "beta": 105.1, "gamma": 97.19}, "sites": [["Mo", "1a", 0, 0, 0], ["Ni", "2i", 0.0899, 0.8181, 0.3616], ["Ni", "2i", 0.2754, 0.4533, 0.0879], ["Ni", "2i", 0.369, 0.2641, 0.4529], ["Ni", "2i", 0.4506, 0.0888, 0.8106], ["Ir", "2i", 0.1841, 0.6344, 0.73]], "relaxed_in": "r²SCAN", "starting_structure": "a calculated one from the Alexandria database"}, "ground_state": {"method": "r²SCAN", "program": "our DFT code", "energy_above_hull_meV_per_atom": 94, "magnetic_order": "ferromagnetic"}, "run_times": {"this_property": ["Our DFT code, r²SCAN single point with Bader charges (11 atoms, 704 k-points, spin-polarised): 4.0 min on 16 vCPUs (Intel Xeon)."]}}